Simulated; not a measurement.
{"series": "Core levels after adsorption of SiMe3(NHSiMe3) on monoclinic ZrO₂(-111)", "what_changes": "how the surface is ended", "about": "These values are gathered from the members' own records, and the series may have further members that aren't given here. A pair of members is compared in the methods that have both. The methods disagree on it if two put it in opposite orders, each by more than any stated margin, and it's otherwise too close to tell if one is within that margin. Signs are counted likewise. A percentage is null where the mean size is within the margin. Agreement between methods doesn't show that they're right.", "quantities": [{"quantity": "Si 2p3/2 binding energy from the clean face's vacuum level, in eV", "methods_and_checks": ["Plane-wave PAW DFT in VASP 6.6.1, as the difference of total energies with and without a core hole, corrected on a surface for the hole's periodic images. Each functional takes the same structure, which r²SCAN+rVV10 in our DFT code relaxed, mostly from a learned potential's proposal. Each element's binding energies are tied to one measured line, so the functionals' agreement on their size shows little, and it's their changes between members that test them. The runs have a frozen core, and on our test molecules r²SCAN's 2p shifts of Al, Si, P and S were on average 6 to 7% larger than all-electron PySCF's, by up to 0.6 eV, and some metals' were off by as large a share or more. A small shift whose initial- and final-state parts nearly cancel can be off by a larger one. A member with unlike atoms of an element gives the sort that its note names. Unless the quantity names an element, that atom can be of another element from one member to the next, as the one that binds comes first. Outside metals each face has its own zero, its vacuum level, so a change of binding energy between faces includes that of their potentials, and spectra wouldn't show it as it stands. Members can differ in their site and coverage, and their own records have the known errors."], "members": [{"member": "bare monoclinic ZrO₂(-111)", "note": "2p3/2 of Si in SiMe3(NHSiMe3), bonded to N and 3 C; its sort is unchecked against measurements", "r²SCAN": 106.02, "HSE06": 106.05, "PBEsol": 105.97}, {"member": "hydroxylated monoclinic ZrO₂(-111), with 4.5 bridging OH per nm²", "note": "2p3/2 of Si in SiMe3(NHSiMe3), bonded to N and 3 C; its sort is unchecked against measurements", "r²SCAN": 105.6, "HSE06": 105.64, "PBEsol": 105.57}], "agreement": {"margin": 0.1, "all methods": {"on_each_member's_sign": {"agree": 2, "disagree": 0}, "on_each_pair's_order": {"agree": 1, "disagree": 0}}, "HSE06 against r²SCAN": {"on_each_member's_sign": {"agree": 2, "disagree": 0}, "on_each_pair's_order": {"agree": 1, "disagree": 0}, "mean_difference": 0.035, "mean_absolute_difference_as_percent_of_the_mean_size": 0.0, "mean_absolute_difference_in_changes_between_members_as_percent_of_their_mean_size": 2.4}, "PBEsol against r²SCAN": {"on_each_member's_sign": {"agree": 2, "disagree": 0}, "on_each_pair's_order": {"agree": 1, "disagree": 0}, "mean_difference": -0.04, "mean_absolute_difference_as_percent_of_the_mean_size": 0.0, "mean_absolute_difference_in_changes_between_members_as_percent_of_their_mean_size": 4.8}}}, {"quantity": "shift from free SiMe3(NHSiMe3)'s Si bonded to N and 3 C, in eV", "methods_and_checks": ["Plane-wave PAW DFT in VASP 6.6.1, as the difference of total energies with and without a core hole, corrected on a surface for the hole's periodic images. Each functional takes the same structure, which r²SCAN+rVV10 in our DFT code relaxed, mostly from a learned potential's proposal. Each element's binding energies are tied to one measured line, so the functionals' agreement on their size shows little, and it's their changes between members that test them. The runs have a frozen core, and on our test molecules r²SCAN's 2p shifts of Al, Si, P and S were on average 6 to 7% larger than all-electron PySCF's, by up to 0.6 eV, and some metals' were off by as large a share or more. A small shift whose initial- and final-state parts nearly cancel can be off by a larger one. A member with unlike atoms of an element gives the sort that its note names. Unless the quantity names an element, that atom can be of another element from one member to the next, as the one that binds comes first. Outside metals each face has its own zero, its vacuum level, so a change of binding energy between faces includes that of their potentials, and spectra wouldn't show it as it stands. Members can differ in their site and coverage, and their own records have the known errors."], "members": [{"member": "bare monoclinic ZrO₂(-111)", "note": "2p3/2 of Si in SiMe3(NHSiMe3), bonded to N and 3 C; counted from free SiMe3(NHSiMe3)'s Si bonded to N and 3 C; its sort is unchecked against measurements", "r²SCAN": 0.12, "HSE06": 0.14, "PBEsol": 0.09}, {"member": "hydroxylated monoclinic ZrO₂(-111), with 4.5 bridging OH per nm²", "note": "2p3/2 of Si in SiMe3(NHSiMe3), bonded to N and 3 C; counted from free SiMe3(NHSiMe3)'s Si bonded to N and 3 C; its sort is unchecked against measurements", "r²SCAN": -0.29, "HSE06": -0.27, "PBEsol": -0.32}], "agreement": {"margin": 0.1, "all methods": {"on_each_member's_sign": {"agree": 1, "disagree": 0, "too_close_to_tell": 1}, "on_each_pair's_order": {"agree": 1, "disagree": 0}}, "HSE06 against r²SCAN": {"on_each_member's_sign": {"agree": 2, "disagree": 0}, "on_each_pair's_order": {"agree": 1, "disagree": 0}, "mean_difference": 0.02, "mean_absolute_difference_as_percent_of_the_mean_size": 9.8, "mean_absolute_difference_in_changes_between_members_as_percent_of_their_mean_size": 0.0}, "PBEsol against r²SCAN": {"on_each_member's_sign": {"agree": 1, "disagree": 0, "too_close_to_tell": 1}, "on_each_pair's_order": {"agree": 1, "disagree": 0}, "mean_difference": -0.03, "mean_absolute_difference_as_percent_of_the_mean_size": 14.6, "mean_absolute_difference_in_changes_between_members_as_percent_of_their_mean_size": 0.0}}}, {"quantity": "N 1s binding energy from the clean face's vacuum level, in eV", "methods_and_checks": ["Plane-wave PAW DFT in VASP 6.6.1, as the difference of total energies with and without a core hole, corrected on a surface for the hole's periodic images. Each functional takes the same structure, which r²SCAN+rVV10 in our DFT code relaxed, mostly from a learned potential's proposal. Each element's binding energies are tied to one measured line, so the functionals' agreement on their size shows little, and it's their changes between members that test them. The runs have a frozen core, and on our test molecules r²SCAN's 2p shifts of Al, Si, P and S were on average 6 to 7% larger than all-electron PySCF's, by up to 0.6 eV, and some metals' were off by as large a share or more. A small shift whose initial- and final-state parts nearly cancel can be off by a larger one. A member with unlike atoms of an element gives the sort that its note names. Unless the quantity names an element, that atom can be of another element from one member to the next, as the one that binds comes first. Outside metals each face has its own zero, its vacuum level, so a change of binding energy between faces includes that of their potentials, and spectra wouldn't show it as it stands. Members can differ in their site and coverage, and their own records have the known errors."], "members": [{"member": "bare monoclinic ZrO₂(-111)", "note": "1s of N in SiMe3(NHSiMe3), bonded to H and 2 Si, and to Zr of the surface; its sort is unchecked against measurements", "r²SCAN": 403.27, "HSE06": 403.33, "PBEsol": 403.33}, {"member": "hydroxylated monoclinic ZrO₂(-111), with 4.5 bridging OH per nm²", "note": "1s of N in SiMe3(NHSiMe3), bonded to H and 2 Si, and to Zr of the surface; its sort is unchecked against measurements", "r²SCAN": 402.73, "HSE06": 402.81, "PBEsol": 402.8}], "agreement": {"margin": 0.1, "all methods": {"on_each_member's_sign": {"agree": 2, "disagree": 0}, "on_each_pair's_order": {"agree": 1, "disagree": 0}}, "HSE06 against r²SCAN": {"on_each_member's_sign": {"agree": 2, "disagree": 0}, "on_each_pair's_order": {"agree": 1, "disagree": 0}, "mean_difference": 0.07, "mean_absolute_difference_as_percent_of_the_mean_size": 0.0, "mean_absolute_difference_in_changes_between_members_as_percent_of_their_mean_size": 3.7}, "PBEsol against r²SCAN": {"on_each_member's_sign": {"agree": 2, "disagree": 0}, "on_each_pair's_order": {"agree": 1, "disagree": 0}, "mean_difference": 0.065, "mean_absolute_difference_as_percent_of_the_mean_size": 0.0, "mean_absolute_difference_in_changes_between_members_as_percent_of_their_mean_size": 1.9}}}, {"quantity": "shift from free SiMe3(NHSiMe3)'s N bonded to H and 2 Si, in eV", "methods_and_checks": ["Plane-wave PAW DFT in VASP 6.6.1, as the difference of total energies with and without a core hole, corrected on a surface for the hole's periodic images. Each functional takes the same structure, which r²SCAN+rVV10 in our DFT code relaxed, mostly from a learned potential's proposal. Each element's binding energies are tied to one measured line, so the functionals' agreement on their size shows little, and it's their changes between members that test them. The runs have a frozen core, and on our test molecules r²SCAN's 2p shifts of Al, Si, P and S were on average 6 to 7% larger than all-electron PySCF's, by up to 0.6 eV, and some metals' were off by as large a share or more. A small shift whose initial- and final-state parts nearly cancel can be off by a larger one. A member with unlike atoms of an element gives the sort that its note names. Unless the quantity names an element, that atom can be of another element from one member to the next, as the one that binds comes first. Outside metals each face has its own zero, its vacuum level, so a change of binding energy between faces includes that of their potentials, and spectra wouldn't show it as it stands. Members can differ in their site and coverage, and their own records have the known errors."], "members": [{"member": "bare monoclinic ZrO₂(-111)", "note": "1s of N in SiMe3(NHSiMe3), bonded to H and 2 Si, and to Zr of the surface; counted from free SiMe3(NHSiMe3)'s N bonded to H and 2 Si; its sort is unchecked against measurements", "r²SCAN": 0.17, "HSE06": 0.21, "PBEsol": 0.14}, {"member": "hydroxylated monoclinic ZrO₂(-111), with 4.5 bridging OH per nm²", "note": "1s of N in SiMe3(NHSiMe3), bonded to H and 2 Si, and to Zr of the surface; counted from free SiMe3(NHSiMe3)'s N bonded to H and 2 Si; its sort is unchecked against measurements", "r²SCAN": -0.38, "HSE06": -0.31, "PBEsol": -0.4}], "agreement": {"margin": 0.1, "all methods": {"on_each_member's_sign": {"agree": 2, "disagree": 0}, "on_each_pair's_order": {"agree": 1, "disagree": 0}}, "HSE06 against r²SCAN": {"on_each_member's_sign": {"agree": 2, "disagree": 0}, "on_each_pair's_order": {"agree": 1, "disagree": 0}, "mean_difference": 0.055, "mean_absolute_difference_as_percent_of_the_mean_size": 20.0, "mean_absolute_difference_in_changes_between_members_as_percent_of_their_mean_size": 5.5}, "PBEsol against r²SCAN": {"on_each_member's_sign": {"agree": 2, "disagree": 0}, "on_each_pair's_order": {"agree": 1, "disagree": 0}, "mean_difference": -0.025, "mean_absolute_difference_as_percent_of_the_mean_size": 9.1, "mean_absolute_difference_in_changes_between_members_as_percent_of_their_mean_size": 1.8}}}, {"quantity": "C 1s binding energy from the clean face's vacuum level, in eV", "methods_and_checks": ["Plane-wave PAW DFT in VASP 6.6.1, as the difference of total energies with and without a core hole, corrected on a surface for the hole's periodic images. Each functional takes the same structure, which r²SCAN+rVV10 in our DFT code relaxed, mostly from a learned potential's proposal. Each element's binding energies are tied to one measured line, so the functionals' agreement on their size shows little, and it's their changes between members that test them. The runs have a frozen core, and on our test molecules r²SCAN's 2p shifts of Al, Si, P and S were on average 6 to 7% larger than all-electron PySCF's, by up to 0.6 eV, and some metals' were off by as large a share or more. A small shift whose initial- and final-state parts nearly cancel can be off by a larger one. A member with unlike atoms of an element gives the sort that its note names. Unless the quantity names an element, that atom can be of another element from one member to the next, as the one that binds comes first. Outside metals each face has its own zero, its vacuum level, so a change of binding energy between faces includes that of their potentials, and spectra wouldn't show it as it stands. Members can differ in their site and coverage, and their own records have the known errors."], "members": [{"member": "bare monoclinic ZrO₂(-111)", "note": "1s of C in SiMe3(NHSiMe3), bonded to 3 H and Si; its sort is unchecked against measurements", "r²SCAN": 289.6, "HSE06": 289.64, "PBEsol": 289.62}, {"member": "hydroxylated monoclinic ZrO₂(-111), with 4.5 bridging OH per nm²", "note": "1s of C in SiMe3(NHSiMe3), bonded to 3 H and Si; its sort is unchecked against measurements", "r²SCAN": 289.2, "HSE06": 289.23, "PBEsol": 289.23}], "agreement": {"margin": 0.1, "all methods": {"on_each_member's_sign": {"agree": 2, "disagree": 0}, "on_each_pair's_order": {"agree": 1, "disagree": 0}}, "HSE06 against r²SCAN": {"on_each_member's_sign": {"agree": 2, "disagree": 0}, "on_each_pair's_order": {"agree": 1, "disagree": 0}, "mean_difference": 0.035, "mean_absolute_difference_as_percent_of_the_mean_size": 0.0, "mean_absolute_difference_in_changes_between_members_as_percent_of_their_mean_size": 2.5}, "PBEsol against r²SCAN": {"on_each_member's_sign": {"agree": 2, "disagree": 0}, "on_each_pair's_order": {"agree": 1, "disagree": 0}, "mean_difference": 0.025, "mean_absolute_difference_as_percent_of_the_mean_size": 0.0, "mean_absolute_difference_in_changes_between_members_as_percent_of_their_mean_size": 2.5}}}, {"quantity": "shift from free SiMe3(NHSiMe3)'s C bonded to 3 H and Si, in eV", "methods_and_checks": ["Plane-wave PAW DFT in VASP 6.6.1, as the difference of total energies with and without a core hole, corrected on a surface for the hole's periodic images. Each functional takes the same structure, which r²SCAN+rVV10 in our DFT code relaxed, mostly from a learned potential's proposal. Each element's binding energies are tied to one measured line, so the functionals' agreement on their size shows little, and it's their changes between members that test them. The runs have a frozen core, and on our test molecules r²SCAN's 2p shifts of Al, Si, P and S were on average 6 to 7% larger than all-electron PySCF's, by up to 0.6 eV, and some metals' were off by as large a share or more. A small shift whose initial- and final-state parts nearly cancel can be off by a larger one. A member with unlike atoms of an element gives the sort that its note names. Unless the quantity names an element, that atom can be of another element from one member to the next, as the one that binds comes first. Outside metals each face has its own zero, its vacuum level, so a change of binding energy between faces includes that of their potentials, and spectra wouldn't show it as it stands. Members can differ in their site and coverage, and their own records have the known errors."], "members": [{"member": "bare monoclinic ZrO₂(-111)", "note": "1s of C in SiMe3(NHSiMe3), bonded to 3 H and Si; counted from free SiMe3(NHSiMe3)'s C bonded to 3 H and Si; its sort is unchecked against measurements", "r²SCAN": 0.01, "HSE06": 0.03, "PBEsol": -0.02}, {"member": "hydroxylated monoclinic ZrO₂(-111), with 4.5 bridging OH per nm²", "note": "1s of C in SiMe3(NHSiMe3), bonded to 3 H and Si; counted from free SiMe3(NHSiMe3)'s C bonded to 3 H and Si; its sort is unchecked against measurements", "r²SCAN": -0.39, "HSE06": -0.37, "PBEsol": -0.41}], "agreement": {"margin": 0.1, "all methods": {"on_each_member's_sign": {"agree": 1, "disagree": 0, "too_close_to_tell": 1}, "on_each_pair's_order": {"agree": 1, "disagree": 0}}, "HSE06 against r²SCAN": {"on_each_member's_sign": {"agree": 1, "disagree": 0, "too_close_to_tell": 1}, "on_each_pair's_order": {"agree": 1, "disagree": 0}, "mean_difference": 0.02, "mean_absolute_difference_as_percent_of_the_mean_size": 10.0, "mean_absolute_difference_in_changes_between_members_as_percent_of_their_mean_size": 0.0}, "PBEsol against r²SCAN": {"on_each_member's_sign": {"agree": 1, "disagree": 0, "too_close_to_tell": 1}, "on_each_pair's_order": {"agree": 1, "disagree": 0}, "mean_difference": -0.025, "mean_absolute_difference_as_percent_of_the_mean_size": 12.5, "mean_absolute_difference_in_changes_between_members_as_percent_of_their_mean_size": 2.5}}}, {"quantity": "shift from the substrate's own line, of a surface atom that the species has changed, in eV", "methods_and_checks": ["Plane-wave PAW DFT in VASP 6.6.1, as the difference of total energies with and without a core hole, corrected on a surface for the hole's periodic images. Each functional takes the same structure, which r²SCAN+rVV10 in our DFT code relaxed, mostly from a learned potential's proposal. Each element's binding energies are tied to one measured line, so the functionals' agreement on their size shows little, and it's their changes between members that test them. The runs have a frozen core, and on our test molecules r²SCAN's 2p shifts of Al, Si, P and S were on average 6 to 7% larger than all-electron PySCF's, by up to 0.6 eV, and some metals' were off by as large a share or more. A small shift whose initial- and final-state parts nearly cancel can be off by a larger one. A member with unlike atoms of an element gives the sort that its note names. Unless the quantity names an element, that atom can be of another element from one member to the next, as the one that binds comes first. Outside metals each face has its own zero, its vacuum level, so a change of binding energy between faces includes that of their potentials, and spectra wouldn't show it as it stands. Members can differ in their site and coverage, and their own records have the known errors."], "members": [{"member": "bare monoclinic ZrO₂(-111)", "note": "3d5/2 of surface Zr bonded to 6 O, and to N of the species; its sort is unchecked against measurements", "r²SCAN": -0.08, "HSE06": -0.08, "PBEsol": -0.1}, {"member": "hydroxylated monoclinic ZrO₂(-111), with 4.5 bridging OH per nm²", "note": "3d5/2 of surface Zr bonded to 6 O, and to N of the species; its sort is unchecked against measurements", "r²SCAN": 0.24, "HSE06": 0.27, "PBEsol": 0.21}], "agreement": {"margin": 0.1, "all methods": {"on_each_member's_sign": {"agree": 1, "disagree": 0, "too_close_to_tell": 1}, "on_each_pair's_order": {"agree": 1, "disagree": 0}}, "HSE06 against r²SCAN": {"on_each_member's_sign": {"agree": 1, "disagree": 0, "too_close_to_tell": 1}, "on_each_pair's_order": {"agree": 1, "disagree": 0}, "mean_difference": 0.015, "mean_absolute_difference_as_percent_of_the_mean_size": 9.4, "mean_absolute_difference_in_changes_between_members_as_percent_of_their_mean_size": 9.4}, "PBEsol against r²SCAN": {"on_each_member's_sign": {"agree": 1, "disagree": 0, "too_close_to_tell": 1}, "on_each_pair's_order": {"agree": 1, "disagree": 0}, "mean_difference": -0.025, "mean_absolute_difference_as_percent_of_the_mean_size": 15.6, "mean_absolute_difference_in_changes_between_members_as_percent_of_their_mean_size": 3.1}}}]}